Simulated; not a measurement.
{"formula": "Pu2BrCl5", "space_group": "Pm", "property": "electric field gradients and quadrupole couplings", "method": {"name": "r²SCAN+U (U = 1 eV on Pu)", "program": "dft", "known_error": "In our tests on 74 crystals, none a known magnet or with a U, 83 quadrupole couplings lay typically 10% from the measured ones, but small ones can be far off, and in four salts with nearly degenerate d orbitals Fe's Mössbauer splittings were mostly 1.6 to 3 times too large."}, "notes": ["The gradients are for atoms at rest. Vzz is the tensor's principal value of largest size. A coupling is the size of eQVzz/h, for the isotope's tabulated quadrupole moment Q (Stone, IAEA, INDC(NDS)-0833, 2021). A site's number counts its element's sites in the structure's order.", "Spin–orbit coupling is left out, which can move the gradients at and beside Pu. In our tests it moved some heavy elements' by next to nothing, and Bi's in Bi₂Se₃ by over half.", "The gradients are those of the magnetic state, whose order, uneven filling of the orbitals or slight distortion can give a site a gradient or an asymmetry that the structure's symmetry forbids. Where it makes a site's atoms differ, the largest is given. An NQR line leaves out the hyperfine field of that order, which would split it.", "The remaining notes are on the crystal's structure and ground state.", "With spin–orbit coupling a gap in r²SCAN+U is usually too narrow, so it needn't be nearer the real one than the gap without.", "r²SCAN+U can choose the wrong magnetic order, or give one to a crystal that really has none."], "caution": "Some of these results are doubtful; see the notes after them.", "values": {"sites": {"Pu1": {"Vzz_1e21_V_per_m2": null}, "Pu2": {"Vzz_1e21_V_per_m2": null}, "Br": {"Vzz_1e21_V_per_m2": -8.49, "asymmetry": 0.76, "isotope": "79Br", "quadrupole_coupling_size_MHz": 63.3, "highest_NQR_line_MHz": 34.6}, "Cl1": {"Vzz_1e21_V_per_m2": -5.06, "asymmetry": 0.52, "Vzz_axis": "at 72° to its shortest bond (to Pu)", "isotope": "35Cl", "quadrupole_coupling_size_MHz": 9.99, "highest_NQR_line_MHz": 5.22}, "Cl2": {"Vzz_1e21_V_per_m2": -4.51, "asymmetry": 0.71, "Vzz_axis": "at 61° to its shortest bond (to Pu)", "isotope": "35Cl", "quadrupole_coupling_size_MHz": 8.92, "highest_NQR_line_MHz": 4.82}, "Cl3": {"Vzz_1e21_V_per_m2": -5.3, "asymmetry": 0.44, "Vzz_axis": "at 63° to its shortest bond (to Pu)", "isotope": "35Cl", "quadrupole_coupling_size_MHz": 10.5, "highest_NQR_line_MHz": 5.41}, "Cl4": {"Vzz_1e21_V_per_m2": -5.28, "asymmetry": 0.37, "Vzz_axis": "at 74° to its shortest bond (to Pu)", "isotope": "35Cl", "quadrupole_coupling_size_MHz": 10.4, "highest_NQR_line_MHz": 5.34}, "Cl5": {"Vzz_1e21_V_per_m2": -5.15, "asymmetry": 0.59, "Vzz_axis": "along a", "isotope": "35Cl", "quadrupole_coupling_size_MHz": 10.2, "highest_NQR_line_MHz": 5.37}}}, "structure": {"cell": {"a": 7.397, "b": 4.315, "c": 7.5, "beta": 118.4}, "sites": [["Pu", "1a", 0, 0, 0], ["Pu", "1b", 0.3366, 0.5, 0.6684], ["Br", "1a", 0.3919, 0, 0.4142], ["Cl", "1a", 0.0652, 0, 0.6406], ["Cl", "1a", 0.5834, 0, 0.9434], ["Cl", "1b", 0.2709, 0.5, 0.0184], ["Cl", "1b", 0.7657, 0.5, 0.7378], ["Cl", "1b", 0.9802, 0.5, 0.2567]], "relaxed_in": "r²SCAN+U (U = 1 eV on Pu)", "starting_structure": "a calculated one from the Open Quantum Materials Database"}, "ground_state": {"method": "r²SCAN+U", "program": "dft", "energy_above_hull_meV_per_atom": 3, "magnetic_order": "ferromagnetic"}, "notes_on_the_results": {"notes": ["In 10²¹ V/m², Vzz comes out as +8.62 (asymmetry 0.97) at Pu1 and +10.2 (asymmetry 0.25) at Pu2. That isn't given as a value, since the f shell may be partly filled, and this calculation can't be relied on for which of its orbitals are filled.", "By Löwdin's projections, Cl3's p orbital along the axis of Vzz holds 1.84 electrons, and the two across it 1.76 each on average; Cl4's p orbital along the axis of Vzz holds 1.85 electrons, and the two across it 1.76 each on average; Cl5's p orbital along the axis of Vzz holds 1.85 electrons, and the two across it 1.77 each on average. These counts move charge from anions to cations, so they compare only between sites with like neighbours, and to about 0.03 electron. In our tests an imbalance of under 0.2 electron followed the gradient poorly.", "Where the asymmetry is near 1, Vzz's sign and axis say little.", "The remaining notes are on the crystal's structure and ground state.", "The ground state's moments on plutonium are the spins alone, without the orbital moments that spin–orbit coupling brings. The real moments on plutonium, and their order, may be quite different, or they may vanish.", "The electrons with a U may settle in several states, and this is the lowest that a search found in this cell."]}, "run_times": {"this_property": ["r²SCAN+U single point with electric field gradients (8 atoms, 240 k-points, spin-polarised): 74 s on 16 vCPUs (Intel Xeon).", "r²SCAN+U single point (8 atoms, 240 k-points, spin-polarised): 81 s on 16 vCPUs (Intel Xeon).", "Together these used 41 vCPU-minutes."]}}